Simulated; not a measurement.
{"formula": "CsCdH", "space_group": "Cmcm", "property": "optical response and colour of a metal", "method": {"name": "r²SCAN+rVV10", "program": "dft", "known_error": "In our tests on 21 metals, its reflectance near 633 nm missed the measured one by 4 percentage points in the median, but by 19 to 28 in copper, TiN and AuAl₂, and in an earlier test by 38 in VN."}, "notes": ["The spectrum is that of independent particles, without local fields or spin–orbit coupling. The free electrons' damping isn't calculated, but taken as 0.1 eV. The transitions between bands are smeared by 0.1 eV, and their lifetimes, which would smooth peaks and dips, are left out.", "A reflectance is a flat surface's at normal incidence, and the colour is that of its mirror reflection in daylight. They and ε are means over polarisations. The film is free-standing and has that mean ε, and the sunlight is AM1.5G. The sphere is far smaller than the wavelength, and a value for a range is a mean over photon energy.", "The lowest plasmon is taken as the first energy at which ε₁ rises through zero with an ε₂ under 2, or under 5 if that zero is sharp. The strongest peak of energy loss can lie far higher."], "structure": {"cell": {"a": 4.049, "b": 16.896, "c": 5.031}, "sites": [["Cs", "4c", 0, 0.1583, 0.25], ["Cd", "4c", 0, 0.4637, 0.25], ["H", "4c", 0, 0.3487, 0.25]], "relaxed_in": "r²SCAN+rVV10", "starting_structure": "a calculated one from the Alexandria database"}, "values": {"unscreened_plasma_energy_of_free_electrons_eV": 3.44, "least_unscreened_plasma_energy_over_polarisations_eV": 0.5, "polarisation_of_plasmon_and_onset": "along c", "lowest_plasmon_eV": 2.63, "interband_onset_eV": null, "width_of_clear_window_above_plasmon_eV": 0.25, "reflectance_percent": {"450 nm": 20, "550 nm": 34, "633 nm": 37, "650 nm": 37}, "permittivity_at_633_nm": {"ε1": 2.2, "ε2": 3.7}, "interband_ε2": {"0.5 eV": 1.3, "0.75 eV": 0.41, "1 eV": 0.29, "1.25 eV": 1.2, "1.5 eV": 2.1, "2 eV": 3.6, "3 eV": 2.7, "5 eV": 4.1}, "colour_CIELAB": {"L*": 64, "a*": -3, "b*": 19, "C*": 19}, "sunlight_absorbed_by_an_opaque_piece_percent": 56, "daylight_through_a_10_nm_film_percent": 71, "width_of_hyperbolic_range_eV": 1.63, "absorption_of_a_small_sphere_in_water_um2_per_um3": {"400 to 700 nm": 29, "700 to 1350 nm": 18}, "mean_interband_ε2_from_800_to_2500_nm": 0.92}, "ground_state": {"method": "r²SCAN+rVV10", "program": "dft", "energy_above_hull_meV_per_atom": 77, "magnetic_order": "none"}, "notes_on_the_results": {"notes": ["The free electrons' plasma energy is 3.44 eV (3.4 along a, 0.5 along b and 4.9 along c). The plasmon is given for light polarised along c, where the crystal conducts best. With the transitions between bands, the lowest plasmon lies at 2.63 eV, where that polarisation's ε₁ rises through zero and ε₂, with the free electrons' part, is 0.98. By axis, the lowest plasmons are: 1.42 eV along a, 7.07 eV (a zero at 0.13 eV is too damped) along b and 2.63 eV along c.", "Up to 8 eV, the mean ε₂ of the transitions between bands has local peaks of 3.9 at 2.1 eV and 5.2 at 4.8 eV. For light polarised along c, the ε₂ of the transitions between bands is already over 1 at 0.3 eV, the lowest energy that is looked at, so no onset is given. But it falls under 1 higher up. Counting only energies below 5 eV, it stays there longest from 0.60 eV, and that stretch ends at 1.89 eV. It stays under 1 from the plasmon up to 2.88 eV, which is a clear window of 0.25 eV.", "At 633 nm, by axis, ε is 4.2 + 4.3i along a, 4.8 + 5.4i along b and −2.4 + 1.4i along c. Depending on the polarisation, it reflects 22% along a, 25% along b and 63% along c, a contrast of 41 points.", "Between 0.5 and 5 eV, a small sphere of it in water absorbs with its most prominent peak at 1.79 eV, where its cross-section for each volume is 59 μm² per μm³ and ε is −3.5 + 1.2i for the polarisation that absorbs most. The sphere's plasmon needs ε₁ near −3.5 and a small ε₂.", "From 0.3 eV, the lowest energy that is looked at, to 1.93 eV the crystal is hyperbolic: ε₁ is negative for one polarisation and positive for another, and in both larger in size than ε₂. The loss matters least at 1.04 eV, where ε is −6.2 + 1.2i along a, 9.1 + 0.59i along b and −19 + 2.3i along c. Its upper end is set by the positive ε₁, and just beyond it ε is 4.0 + 4.0i along a."]}, "run_times": {"this_property": ["r²SCAN+rVV10 single point with independent-particle optics (6 atoms, 450 k-points, 225-point k-mesh for the optics, 79 bands, k·p interpolation between the k-points): 47 s on 4 vCPUs (Intel Xeon)."]}}